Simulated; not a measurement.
{"step": "Ni(tmeda)Cl2* + AlCl2* → Ni(tmeda)Cl* + AlCl3*", "abbreviations": {"tmeda": "tetramethylethylenediamine, C6H16N2"}, "face": "Ni₂Al₃(10-11)", "about": "Part of a network of reactions for the thermal atomic layer deposition of Ni2Al3 on itself. The slab was cut from the crystal at rev-vdW-DF2's lattice (a = 4.023, c = 4.895 Å), and is 8.5 Å thick, with its lowest 56% of atoms held and Al outermost. In rev-vdW-DF2 it had the lowest surface energy of 27 endings of 9 low-index faces that aren't polar, each in its smallest cell, at chemical potentials midway between those of the film's equilibria with its two neighbouring solids. In rev-vdW-DF2's tests of this slab with Cl, CO and an adatom, a finer k-mesh than the energies' moved an energy of adsorption by up to 0.01 eV (0.9%), a wider cell (where the site was the same) by 0.01 eV (0.9%), and more held layers by 0.04 eV (2.9%), where the percentages are of those energies' mean size.", "method": "Plane-wave PAW DFT in our DFT code. rev-vdW-DF2 made the structures and vibrations, from starts that learned potentials proposed, and r²SCAN+rVV10, optB88-vdW and RPBE are single points on those structures. optB88-vdW is close kin to rev-vdW-DF2, so their agreement shows little, and RPBE has no dispersion, so it binds large fragments too weakly. A star marks what is adsorbed. Each fragment is alone in its cell on a clean face, where a film that grows is crowded and rough. Energies are electronic, with no zero-point energy unless they say so. The slab is Al96Ni48, with its lowest 80 atoms held, in a cell of 1.93 nm² by 27.5 Å, with a dipole correction. Its k-mesh is 2×2 shifted for structures and 3×3 for energies, which are extrapolated from a Gaussian smearing of 0.2 eV. Each energy had a search for lower electronic states. rev-vdW-DF2's also tested for a magnet, and the other methods have spin only where it found one. Wavenumbers are with the slab held still, so by the reduced mass the stretch of a bond to one of its atoms is too low, by up to about half where that atom is much the lighter. Reactants and products are each at their lowest found, and apart, from runs that aren't among those timed here. For a metal complex that any cycle doses, a whole silane, H2, O2, O3 and N2O, that is only among the forms in which it lands from the gas. Atoms count as bonded within 1.22 times the sum of their covalent radii plus 0.1 Å, and hollows of different stacking aren't told apart.", "search": "The learned potential PET-MAD began 18 scans and 40 guesses with the bonds half made, and refined the lowest, which it also tried at 24 other places. Another learned potential climbed from 32 copies of the lowest tops. DFT tried 2 of the lowest paths, and a lower one may exist. Moves between sites and conformers are taken to be faster than the step. One calculator jumped between all these structures, which is the likely cause of any warning on its trajectory's energy.", "known_errors": ["Against 15 barriers of small molecules on Ru, Rh, Ir and NiAl, derived from measurements (three are those of functionals that match molecular beams, one of them RPBE), the mean absolute error was 0.41 eV (46% of the mean size) in rev-vdW-DF2, 0.50 (55%) in r²SCAN+rVV10, 0.35 (39%) in optB88-vdW and 0.16 (18%) in RPBE. On average rev-vdW-DF2 put the 7 from the gas 0.56 eV (77%) too low, the 5 splittings on the surface 0.29 eV (31%) too low and the 3 recombinations 0.28 eV (22%) too high. In rev-vdW-DF2, 29 differences between them of over 0.2 eV (0.87 on average) were 58% off, and 86% had the right sign. So rev-vdW-DF2 missed our pass mark (0.2 eV and 25%, with differences under 50% off and 85% right in sign). RPBE met it. Trends between faces are barely tested. No measured case had a halogen, a precursor or a large ligand, or was on Mo or a silicide.", "In all 26 whole reactions that were checked against tabulated enthalpies (of metal halides, carbonyls and RuO₄), all four methods put the way from the gaseous precursor to the film too far uphill, by a mean 1.6 to 1.9 eV a molecule (47% to 57% of the mean size). Their spread doesn't show this error, and how it's shared among the steps is unknown.", "A random 162 steps were searched again on PET-MAD alone, about three times as hard and from another seed. In rev-vdW-DF2 its top was over 0.1 eV lower (about 14% of a typical barrier) in 24, and that much higher in 11. Only 10 of the lower ones were converged saddles that lead to the products, and those were at most 0.5 eV lower.", "As a test of the program alone, VASP made r²SCAN+rVV10 single points on the same structures for 1099 steps of smaller fragments without spin. Its barriers differed from our DFT code's by a mean 0.004 eV (0.6% of their mean size), and by at most 0.03."], "outcome": "The top is a saddle that was converged on DFT's forces, with a negative curvature along its mode. DFT relaxations from its two sides gave the structures before and after it. Those could stop at 0.05 eV/Å, so either may be a shelf and no true minimum.", "top_above_the_reactants_eV": {"rev-vdW-DF2": 0.24, "r²SCAN+rVV10": 0.28, "optB88-vdW": 0.23, "RPBE": 0.43, "range": "0.20 eV, 68% of their mean size (0.05 eV without RPBE)"}, "reaction_energy_eV": {"rev-vdW-DF2": -0.71, "r²SCAN+rVV10": -0.82, "optB88-vdW": -0.7, "RPBE": -0.81, "range": "0.12 eV, 16% of their mean size (0.12 eV without RPBE)", "signs": "agree"}, "rates": {"about": "By transition-state theory, at kT/h over the highest in free energy of the top and the two sides, with no tunnelling, diffusion or count of equivalent paths. Where two fragments meet, a constant is per site, and is to be multiplied by both coverages. The adsorbate's atoms vibrate harmonically on a rigid slab, with imaginary modes and those under 50 cm⁻¹ raised to that, which understates the entropy of what is loosely bound.", "°C": [200, 300, 400], "forward": {"rev-vdW-DF2_zero_point_change_to_the_top_eV": -0.01, "rev-vdW-DF2_prefactor_over_the_top_at_300_°C_per_s": "2.8e+12", "log10_rate_constant_per_s": {"rev-vdW-DF2": [10.0, 10.5, 10.8], "r²SCAN+rVV10": [9.6, 10.1, 10.4], "optB88-vdW": [10.1, 10.5, 10.8], "RPBE": [7.9, 8.7, 9.3], "range": [2.2, 1.8, 1.5], "range_without_RPBE": [0.5, 0.4, 0.4]}}, "backward": {"rev-vdW-DF2_zero_point_change_to_the_top_eV": -0.02, "rev-vdW-DF2_prefactor_over_the_top_at_300_°C_per_s": "5.1e+12", "log10_rate_constant_per_s": {"rev-vdW-DF2": [2.9, 4.6, 5.8], "r²SCAN+rVV10": [1.2, 3.2, 4.7], "optB88-vdW": [3.0, 4.7, 5.9], "RPBE": [-0.3, 2.0, 3.6], "range": [3.3, 2.7, 2.3], "range_without_RPBE": [1.8, 1.5, 1.2]}}}, "in_rev-vdW-DF2": {"apart": {"Ni(tmeda)Cl2*": "Ni to 4 Al; N to 1 Al; Cl to 1 Al (×2)", "AlCl2*": "Al to 2 Al; Cl to 1 Al", "AlCl3*": "Al to 1 Al; Cl to 1 Al (×2)", "Ni(tmeda)Cl*": "Ni to 4 Al; N to 1 Al; Cl to 1 Al"}, "along_the_path": {"before": {"eV_against_the_top_on_the_structures_mesh": -0.22, "parting_Ni1–Cl27_Å": 2.45, "forming_Cl27–Al28_Å": 3.47, "bonded": "Ni to 4 Al; N to 1 Al; Cl to 1 Al (×3); Al to 2 Al"}, "top": {"eV_against_the_top_on_the_structures_mesh": 0.0, "parting_Ni1–Cl27_Å": 3.29, "forming_Cl27–Al28_Å": 3.35, "bonded": "Ni to 4 Al; N to 1 Al; Cl to 1 Al (×2); Cl to 2 Al; Al to 1 Al"}, "after": {"eV_against_the_top_on_the_structures_mesh": -0.51, "parting_Ni1–Cl27_Å": 4.79, "forming_Cl27–Al28_Å": 2.33, "bonded": "Ni to 4 Al; N to 1 Al; Cl to 1 Al (×3); Al to 1 Al"}}, "at_the_top": {"bonds_to_the_slab_Å": {"Ni1–Al(s)": [2.32, 2.46, 2.47, 2.5], "N17–Al(s)": [2.27], "Cl26–Al(s)": [2.39], "Cl27–Al(s)": [2.41, 2.58], "Al28–Al(s)": [2.54], "Cl30–Al(s)": [2.44]}, "own_bonds_Å": {"Ni1–N6": 2.13, "C2–N6": 1.49, "N6–C7": 1.49, "N6–C11": 1.48, "C11–C14": 1.52, "C14–N17": 1.5, "N17–C18": 1.48, "N17–C22": 1.49, "Ni1–Cl26": 2.38, "Al28–Cl29": 2.16, "Al28–Cl30": 2.32}, "bader_charge_e": -3.7, "bader_charges_e": {"Ni1": -1.2, "C2": 0.28, "N6": -0.93, "C7": 0.28, "C11": 0.3, "C14": 0.27, "N17": -1.08, "C18": 0.28, "C22": 0.27, "Cl26": -0.75, "Cl27": -0.85, "Al28": 0.88, "Cl29": -0.82, "Cl30": -0.9}, "work_function_eV": {"clean": 3.88, "with_it": 3.62}, "largest_move_of_a_slab_atom_Å": 0.3, "wavenumbers_cm-1": "19i 42 53 60 67 71 79 87 89 100 105 121 132 147 148 158 162 167 178 197 200 213 216 219 244 263 292 297 306 310 317 334 346 438 445 464 477 495 520 780 805 842 960 976 992 1006 1052 1061 1076 1091 1117 1130 1169 1172 1212 1227 1264 1293 1334 1374 1384 1393 1406 1408 1416 1420 1423 1424 1436 1440 1442 1444 1450 1461 2862 2885 2891 2895 2898 2903 2907 2942 2973 2979 2985 3012 3014 3027 3055 3057", "structure_Å": "Ni1 0.00 0.00 1.56; C2 0.56 0.34 4.43; H3 0.33 1.40 4.24; H4 1.18 0.25 5.34; H5 -0.38 -0.20 4.58; N6 1.26 -0.25 3.26; C7 1.46 -1.70 3.51; H8 0.48 -2.20 3.58; H9 2.03 -2.14 2.67; H10 2.02 -1.86 4.45; C11 2.61 0.33 3.11; H12 3.25 -0.05 3.94; H13 3.03 -0.06 2.17; C14 2.63 1.85 3.10; H15 2.57 2.24 4.13; H16 1.75 2.24 2.55; N17 3.85 2.42 2.45; C18 5.08 1.76 2.95; H19 5.95 2.29 2.56; H20 5.11 1.80 4.06; H21 5.14 0.72 2.61; C22 3.91 3.84 2.86; H23 4.77 4.33 2.38; H24 4.02 3.91 3.96; H25 2.99 4.35 2.56; Cl26 -1.68 -1.41 2.48; Cl27 -2.23 2.33 2.19; Al28 -0.19 4.97 2.44; Cl29 0.03 4.42 4.51; Cl30 -0.14 7.29 2.48; Al(s) -1.28 -1.55 0.13; Al(s) 0.93 1.66 -0.01; Al(s) -1.72 1.15 0.15; Al(s) 1.38 -0.96 -0.05; Al(s) 3.62 2.32 0.19; Al(s) -2.37 3.95 0.19; Al(s) 0.51 4.34 0.08; Al(s) -0.35 7.39 0.05"}}, "notes": ["Whatever has over nine atoms other than H is in a wider cell than the rest. Each energy is taken against its own cell's clean slab."], "run_times": ["a search for a fragment's poses with the learned potential PET-MAD (171 atoms): 2,058 s on 16 vCPUs (Intel Xeon).", "a search for a step's saddles with the learned potential PET-MAD (174 atoms): 1,560 s on 16 vCPUs (AMD EPYC).", "rev-vdW-DF2 search for a saddle and its ends in our DFT code, with the learned potential PET-MAD choosing the steps, 2 runs (174 atoms): 553 to 1,004 s each on 16 vCPUs (AMD EPYC).", "rev-vdW-DF2 relaxation of a slab in our DFT code (144 atoms): 128 s on 16 vCPUs (Intel Xeon).", "rev-vdW-DF2 single point on a slab in our DFT code, with a search for lower electronic states, 2 runs (144 atoms): 99 to 707 s each on 16 vCPUs (AMD EPYC, Intel Xeon).", "r²SCAN+rVV10 single point on a slab in our DFT code, with a search for lower electronic states, 2 runs (144 to 174 atoms): 380 to 709 s each on 16 vCPUs (Intel Xeon).", "optB88-vdW single point on a slab in our DFT code, with a search for lower electronic states, 2 runs (144 to 174 atoms): 102 to 167 s each on 16 vCPUs (AMD EPYC).", "RPBE single point on a slab in our DFT code, with a search for lower electronic states, 2 runs (144 to 174 atoms): 76 to 119 s each on 16 vCPUs (AMD EPYC, Intel Xeon).", "searches for saddles and their ends with a learned potential, and not DFT (174 atoms): 30 s on one shared H100.", "a run of our DFT code that needed more memory (174 atoms): 1,450 s on 16 vCPUs (Intel Xeon).", "rev-vdW-DF2 single point on a slab in our DFT code, with a search for lower electronic states (174 atoms): 553 s on 32 vCPUs (Intel Xeon).", "rev-vdW-DF2 force constants of an adsorbate by finite differences in our DFT code, 5 runs (174 atoms): 2,227 to 5,378 s each on 16 vCPUs (AMD EPYC, Intel Xeon)."]}